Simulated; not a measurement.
{"formula": "ZnTe", "space_group": "P6_422", "property": "band gap", "method": {"name": "HSE06, without phonons or spin–orbit coupling, but for the values that name the coupling", "program": "dft", "known_error": "In our tests on 150 semiconductors to which it gave 1 to 4 eV, HSE06 missed the measured gap by 0.3 eV on average, and was up to about 1 eV too narrow in ionic ones."}, "notes": ["The change that spin–orbit coupling makes to the gap is from HSE06 made self-consistent with it.", "In our tests on 16 gaps under 4 eV, HSE06 with the coupling was 0.2 eV narrower than measured on average, and it can be 1 eV narrower in an ionic crystal."], "structure": {"cell": {"a": 4.272, "c": 9.674}, "sites": [["Zn", "3c", 0.5, 0, 0], ["Te", "3d", 0.5, 0, 0.5]], "relaxed_in": "r²SCAN+rVV10", "starting_structure": "a calculated one from the Materials Project"}, "values": {"band_gap_eV": 1.44, "gap_type": "direct", "valence_top_at": "Γ", "conduction_bottom_at": "Γ", "least_direct_gap_eV": 1.44, "band_gap_with_spin_orbit_eV": 1.27, "gap_type_with_spin_orbit": "indirect, but nearly direct", "least_direct_gap_with_spin_orbit_eV": 1.3}, "measured": ["Measured on ZnTe (cubic, F-43m): band gap 2.26 eV (300 K).", "Measured on ZnTe (F-43m): band gap 2.26 eV.", "Measured on ZnTe (zinc blende, F-43m): band gap 2.25 eV.", "Measured on ZnTe (F-43m): band gap 2.26 eV (298 K).", "Measured on ZnTe (F-43m): band gap 2.3 eV (bulk)."], "ground_state": {"method": "r²SCAN+rVV10", "program": "dft", "energy_above_hull_meV_per_atom": 141, "band_gap_eV": 1.06, "band_gap_with_spin_orbit_eV": 0.92, "magnetic_order": "none"}, "notes_on_the_results": {"notes": ["The remaining notes are on the crystal's structure and ground state.", "The crystal's relaxation began in space group P3_121 with 6 atoms in the primitive cell, and ended within 0.03 Å of the higher symmetry of space group P6_422.", "The crystal lies 141 meV per atom above another structure of this formula, a measured one (COD 1523214) in space group F-43m."]}, "run_times": {"this_property": ["HSE06 single point with band energies, 2 runs (6 atoms): 22 s (36 k-points, bands at 2 k-points) and 98 s (144 k-points, bands at 3 k-points) on 16 vCPUs.", "HSE06+SOC single point with band energies (6 atoms, 36 k-points, bands at 2 k-points): 2.3 min on 16 vCPUs (AMD EPYC).", "Together these used 69 vCPU-minutes."]}}